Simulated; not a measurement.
{"formula": "KPb2P5O15", "space_group": "Pc", "property": "refractive index and optical absorption", "method": {"name": "r²SCAN with spin–orbit coupling, by independent particles, with the shift that would give HSE06's gap without the coupling, and without excitons, local fields or phonons", "program": "dft", "known_error": "In our tests it missed 15 measured gaps of compounds of Tl, Pb or Bi by 0.4 eV on average, mostly too low, and eight refractive indices were 4% too high."}, "notes": ["Each transition is smeared by 0.1 eV, which limits how well an onset is placed.", "The remaining notes are on the crystal's structure and ground state.", "The gap in r²SCAN is typically 20 to 30% too narrow, by our tests.", "With spin–orbit coupling a gap in r²SCAN is usually too narrow, so it needn't be nearer the real one than the gap without."], "caution": "The crystal's structure or ground state is in some doubt; see the notes after the results.", "values": {"refractive_index_at_long_wavelengths": 1.72, "electronic_permittivity": 2.97, "refractive_index_at_589_nm": 1.75, "refractive_index_at_589_nm_by_polarisation": {"along a": 1.74, "along b": 1.75, "perpendicular to the ab plane": 1.75}, "birefringence_at_long_wavelengths": 0.013, "birefringence_at_589_nm": 0.015, "abbe_number": 43, "onset_of_direct_absorption_at_1_per_μm_eV": 5.44, "onset_above_band_gap_eV": 0.14, "onset_of_direct_absorption_at_10_per_μm_eV": 5.64, "direct_absorption_at_589_nm_per_μm": 0, "efficiency_of_an_ideal_solar_cell_0.5_μm_thick_by_direct_absorption_percent": 0.0}, "structure": {"cell": {"a": 8.519, "b": 7.152, "c": 13.515, "beta": 128.43}, "sites": [["K", "2a", 0.0022, 0.1399, 0.0012], ["Pb", "2a", 0.1754, 0.329, 0.361], ["Pb", "2a", 0.5906, 0.3543, 0.281], ["P", "2a", 0.0934, 0.406, 0.5957], ["P", "2a", 0.3872, 0.1459, 0.9818], ["P", "2a", 0.4222, 0.1563, 0.7801], ["P", "2a", 0.7578, 0.3585, 0.6105], ["P", "2a", 0.8073, 0.0363, 0.189], ["O", "2a", 0.1965, 0.4365, 0.1887], ["O", "2a", 0.2428, 0.2344, 0.6396], ["O", "2a", 0.2693, 0.0217, 0.4654], ["O", "2a", 0.3279, 0.214, 0.8501], ["O", "2a", 0.3745, 0.31, 0.0454], ["O", "2a", 0.4227, 0.0506, 0.2692], ["O", "2a", 0.5637, 0.3464, 0.4803], ["O", "2a", 0.6045, 0.27, 0.8331], ["O", "2a", 0.6149, 0.0889, 0.0503], ["O", "2a", 0.7857, 0.1843, 0.695], ["O", "2a", 0.8016, 0.1138, 0.2895], ["O", "2a", 0.8111, 0.4721, 0.1893], ["O", "2a", 0.9301, 0.3077, 0.5997], ["O", "2a", 0.9828, 0.0863, 0.1949], ["O", "2a", 0.9981, 0.4475, 0.461]], "relaxed_in": "r²SCAN", "starting_structure": "a measured one from the Crystallography Open Database"}, "ground_state": {"method": "r²SCAN", "program": "dft", "energy_above_hull_meV_per_atom": 10, "magnetic_order": "none"}, "notes_on_the_results": {"notes": ["Every transition is moved up by 0.89 eV, which without the coupling would make the least direct gap 5.78 eV, as in HSE06. The coupling narrows r²SCAN's least direct gap by 0.49 eV, to 4.41 eV, which the shift makes 5.30 eV. It narrows r²SCAN's band gap by 0.49 eV, and the same change turns the 5.78 eV in HSE06 into 5.30 eV.", "The polarisations' onsets lie close together: their spread, from where one reaches 1 per μm to where all do, is 0.08 eV.", "Up to 12 eV, the mean ε₂, smoothed by 0.1 eV, has peaks of 1.9 at 6.0 eV, 2.3 at 7.6 eV and 2.8 at 11.4 eV.", "Without the coupling, by the same functional and shift, absorption would reach 1 per μm at 6.01 eV, which is 0.23 eV above its band gap of 5.78 eV; the spread between polarisations would be 0.34 eV; the index at 589 nm would be 1.73; the Abbe number would be 49.5; a film's efficiency would be 0.0%.", "The remaining notes are on the crystal's structure and ground state.", "The ground state's band edges weren't searched for again with spin–orbit coupling, so its gap with that may be too wide."]}, "run_times": {"this_property": ["r²SCAN single point (46 atoms, 18 k-points): 9 s on 16 vCPUs (AMD EPYC).", "HSE06 single point with band energies (46 atoms, 12 k-points, bands at 6 k-points): 57 s on 16 vCPUs (AMD EPYC).", "r²SCAN+SOC single point with band energies (46 atoms, 18 k-points, with a search for the band edges over many further k-points): 59 s on 16 vCPUs (AMD EPYC).", "r²SCAN+SOC single point with independent-particle optics (46 atoms, 24 k-points, 192-point k-mesh for the optics, 580 bands): 16 min on 16 vCPUs (AMD EPYC).", "r²SCAN single point with independent-particle optics, 2 runs (46 atoms, 24 k-points, 290 bands): 62 s (12-point k-mesh for the optics, k·p interpolation between the k-points) and 3.3 min (192-point k-mesh for the optics) on 16 vCPUs (AMD EPYC).", "Together these used 5.9 vCPU-hours."]}}